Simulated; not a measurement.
{"what": "Decomposition of CF2CCHCCF in the gas", "formula": "C5HF3", "about": "The first step by which one uncharged molecule falls into two, in the gas, which competes with atomic layer deposition. Routes of several steps, chains of radicals, reactions between molecules and those on surfaces weren't searched, and any of them can be far faster. The molecule is a precursor, a co-reactant or a possible by-product of a cycle that deposits a conductor, and may never have been made. Formulas show which atoms are joined, and no multiple bonds.", "method": {"program": "The DFT code, in Gaussian basis sets, with all electrons and scalar relativity (X2C), but for the values that are marked as in plane waves.", "search": "The learned potential OrbMol-v2 searched each species' shapes, conformers and spins. It also ranked the breaking of every bond outside a ring, and the usual eliminations, in which an atom or group moves through a ring of up to six to another that then leaves. It sought the saddles of up to six with low products. DFT followed the loss of each ligand from a metal, and what the potential found likeliest of the rest. Retro-ene steps, those that break two bonds of a ring, and most within one alkyl group weren't searched.", "structures": "The lowest few forms of each low spin, and the saddles, were relaxed in PBE0-D3(BJ), which also gave the harmonic vibrations. That used x2c-TZVPPall on C and H, and the energies' basis on other atoms.", "energies": "Single points on those structures, each with a search for lower electronic states, in x2c-TZVPPall (quadruple zeta from K on) with added diffuse functions, and with no counterpoise correction. Open shells are unrestricted, and so is a singlet where that lowers it. Each species has the spin that is lowest in ωB97M-V, which is the main method, and a saddle has the molecule's. ωB97M(2) is a double hybrid, which can fail badly for a partly filled d shell.", "CCSD(T)": "On restricted Hartree–Fock orbitals, in x2c-TZVPPall, plus MP2's change on going to x2c-QZVPPall with added diffuse functions. Hf to Hg instead have cc-pwCVTZ-PP and cc-pwCVQZ-PP, with core potentials. The valence is correlated, with any shells just under it. It isn't extrapolated to a complete basis.", "plane_waves": "Four functionals that are used on metals' surfaces are shown for comparison, and enter no rate. They are PAW single points on the same structures and spins, with 10 Å or more between periodic images, and cutoffs centred on 510 or 570 eV. RPBE has no dispersion, and optB88-vdW is close kin to rev-vdW-DF2, so their agreement shows little.", "thermal_terms": "An ideal gas of rigid rotors with unscaled harmonic vibrations, in one conformer. The entropy of modes under about 100 cm⁻¹ is damped by Grimme's formula. All the methods share these terms, and the spin–orbit shift.", "charges_and_bond_orders": "Intrinsic charges come from the DFT code's own form of intrinsic atomic orbitals, and bond orders are Wiberg–Mayer indices in similar orbitals.", "rates": "A channel with a saddle has transition-state theory's rate, with no tunnelling. One without is a rough ceiling, as no path was calculated: the equilibrium constant, times the rate at which its products would rejoin at every collision of hard spheres 5 Å across. That ceiling and kT/h cap every channel. A barrier to rejoining, a change of spin or the need to line up can make the real rate lower by powers of ten. Each is then slowed to 100 Pa of N2 by Lindemann and Hinshelwood's formula, with strong collisions and harmonic states. They're forward rates alone, and an error of 10 kJ/mol changes one 8-fold at 300 °C. The shared entropies' error can be tenfold too, and isn't in the spread."}, "check_against_measurements": "On 36 measured main-group bond enthalpies (nearly all to H, halogens or alkyls, and none of them to Ga or In), ωB97M-V is off by a mean of 10 kJ/mol (3.1%), and passes the marks that were set beforehand. Against 5 measured rates of silanes' and aluminium alkyls' eliminations at high pressure, the rates were off by a mean factor of 18.1 in ωB97M-V, 19.8 in PBE0-D3(BJ) and 86.0 in r²SCAN-D4. As free-energy barriers, in ωB97M-V, 8 differences between them of over 0.2 eV (0.68 on average) were 29% off, and 100% had the right sign. So ωB97M-V missed our pass mark (tenfold, with differences under 50% off and 85% right in sign). No transition metal's rate was checked, nor the slowing at low pressure.", "searched": {"starts_of_the_molecule": 32, "channels_ranked_by_the_learned_potential": 7, "saddles_sought": 0, "saddles_that_it_found": 0}, "doubts": ["A molecule with a ring or a multiple bond often falls apart fastest by a shift of hydrogen, a retro-ene step or its ring's opening, which the total lacks."], "channels": [{"reaction": "CF2CCHCCF → CF2CCCCF + H", "how": "a covalent bond breaks", "products_less_the_molecule": {"enthalpy_at_298_K_kJ_per_mol": {"ωB97M-V": 348.2, "PBE0-D3(BJ)": 323.1, "r²SCAN-D4": 308.5, "ωB97M(2)": 347.4, "CCSD(T)": 351.2}, "agreement": "They agree on its sign, and span 43 kJ/mol, or 12% of ωB97M-V's.", "the_same_in_plane_waves": {"rev-vdW-DF2": 324.0, "r²SCAN+rVV10": 309.0, "optB88-vdW": 320.7, "RPBE": 303.2}, "PBE0-D3(BJ)_entropy_at_298_K_and_1_bar_J_per_mol_K": 120}, "ceiling_on_the_forward_rate_at_300_°C": {"log10_per_s_in_100_Pa_of_N2": {"ωB97M-V": -14.7, "PBE0-D3(BJ)": -12.4, "r²SCAN-D4": -11.1, "ωB97M(2)": -14.7, "CCSD(T)": -15.0}, "in_ωB97M-V": {"at_high_pressure": {"log10_per_s": -14.7, "Arrhenius_energy_kJ_per_mol": 351, "log10_of_the_prefactor_per_s": 17.2}, "log10_of_the_share_of_10_Pa_of_this_reactant_that_this_step_alone_would_split_at_equilibrium": -10.6}}}, {"reaction": "CF2CCHCCF → CFCCHCCF + F", "how": "a covalent bond breaks", "products_less_the_molecule": {"enthalpy_at_298_K_kJ_per_mol": {"ωB97M-V": 460.9, "PBE0-D3(BJ)": 449.4, "r²SCAN-D4": 450.1, "ωB97M(2)": 455.3, "CCSD(T)": 457.4}, "agreement": "They agree on its sign, and span 11 kJ/mol, or 2% of ωB97M-V's.", "the_same_in_plane_waves": {"rev-vdW-DF2": 481.7, "r²SCAN+rVV10": 453.8, "optB88-vdW": 471.5, "RPBE": 442.5}, "spin–orbit_shift_within_those_kJ_per_mol (only degenerate radicals' and atoms' first-order lowering)": -1.7, "PBE0-D3(BJ)_entropy_at_298_K_and_1_bar_J_per_mol_K": 147}, "ceiling_on_the_forward_rate_at_300_°C": {"log10_per_s_in_100_Pa_of_N2": {"ωB97M-V": -24.2, "PBE0-D3(BJ)": -23.1, "r²SCAN-D4": -23.2, "ωB97M(2)": -23.7, "CCSD(T)": -23.9}, "in_ωB97M-V": {"at_high_pressure": {"log10_per_s": -24.2, "Arrhenius_energy_kJ_per_mol": 463, "log10_of_the_prefactor_per_s": 18.0}, "log10_of_the_share_of_10_Pa_of_this_reactant_that_this_step_alone_would_split_at_equilibrium": -15.1}}}], "these_channels_together": {"conditions": "10 Pa of the vapour in 100 Pa of N2. In ωB97M-V at 300 °C the fastest is CF2CCHCCF → CF2CCCCF + H, which has only a ceiling. It's for single molecules, with no oligomer counted.", "fastest_of_them_at_300_°C": "the same in every method", "log10_of_the_ceiling_on_the_forward_rate_per_s": {"100 °C": {"ωB97M-V": -31.8, "PBE0-D3(BJ)": -28.3, "r²SCAN-D4": -26.2, "ωB97M(2)": -31.7, "CCSD(T)": -32.2}, "200 °C": {"ωB97M-V": -21.5, "PBE0-D3(BJ)": -18.7, "r²SCAN-D4": -17.1, "ωB97M(2)": -21.4, "CCSD(T)": -21.8}, "300 °C": {"ωB97M-V": -14.7, "PBE0-D3(BJ)": -12.4, "r²SCAN-D4": -11.1, "ωB97M(2)": -14.7, "CCSD(T)": -15.0}, "400 °C": {"ωB97M-V": -10.0, "PBE0-D3(BJ)": -8.0, "r²SCAN-D4": -6.9, "ωB97M(2)": -9.9, "CCSD(T)": -10.2}}, "spread_across_methods_in_powers_of_ten": {"100 °C": 6.0, "200 °C": 4.7, "300 °C": 3.9, "400 °C": 3.3}, "°C_at_which_the_ceiling_on_the_forward_rate_reaches_0.01_per_s": {"ωB97M-V": 680, "PBE0-D3(BJ)": 610, "r²SCAN-D4": 570, "ωB97M(2)": 675, "CCSD(T)": 685}, "°C_at_which_CF2CCHCCF → CF2CCCCF + H_alone_would_split_1%_of_10_Pa_of_its_reactant_at_equilibrium": {"ωB97M-V": "over 800", "PBE0-D3(BJ)": "over 800", "r²SCAN-D4": "over 800", "ωB97M(2)": "over 800", "CCSD(T)": "over 800"}}, "species": [{"species": "CF2CCHCCF", "spin_in_ωB97M-V": "singlet", "in_PBE0-D3(BJ)": {"bond_lengths_Å": {"C–F": [1.27, 1.32], "C–C": [1.2, 1.29, 1.31, 1.42], "C–H": [1.09]}, "dipole_moment_D": 1.62, "highest_filled_level_eV": -7.76, "orbital_gap_eV": 6.05, "zero_point_energy_kJ_per_mol": 116.8, "entropy_at_298_K_J_per_mol_K": 362, "atoms_Å": "F 0.000 0.000 0.000; C -0.432 1.084 -0.498; C -0.845 2.111 -0.953; C -1.315 3.312 -1.542; H -1.120 3.435 -2.607; C -1.952 4.255 -0.896; C -2.584 5.201 -0.281; F -2.013 6.233 0.309; F -3.893 5.275 -0.147"}}, {"species": "CF2CCCCF", "spin_in_ωB97M-V": "doublet", "in_PBE0-D3(BJ)": {"bond_lengths_Å": {"C–F": [1.26, 1.31], "C–C": [1.21, 1.23, 1.34]}, "atoms_Å": "F 0.000 0.000 0.000; C 0.686 -0.352 -1.003; C 1.341 -0.687 -1.960; C 2.069 -1.060 -3.024; C 2.738 -1.403 -4.003; C 3.464 -1.775 -5.063; F 3.881 -0.955 -6.001; F 3.852 -3.007 -5.301"}}, {"species": "H", "spin_in_ωB97M-V": "doublet"}, {"species": "F", "spin_in_ωB97M-V": "doublet"}, {"species": "CFCCHCCF", "spin_in_ωB97M-V": "doublet", "in_PBE0-D3(BJ)": {"bond_lengths_Å": {"C–F": [1.27], "C–C": [1.21, 1.39], "C–H": [1.08]}, "atoms_Å": "F 0.000 0.000 0.000; C 0.866 0.147 -0.919; C 1.685 0.283 -1.793; C 2.639 0.458 -2.787; H 3.360 1.261 -2.677; C 2.711 -0.348 -3.915; C 2.790 -1.036 -4.902; F 2.869 -1.765 -5.940"}}], "relaxed_again_in_plane_waves": {"method": "From the same search, relaxed in rev-vdW-DF2 with the spin held, and with vibrations by finite differences. Its entropy is harmonic, at 1 bar, with softer modes raised to 50 cm⁻¹.", "species": [{"species": "CF2CCHCCF", "in_rev-vdW-DF2": {"spin": "singlet", "entropy_at_298_K_J_per_mol_K": 376, "wavenumbers_cm⁻¹_(imaginary_as_negative)": "54 78 154 194 312 328 381 397 530 555 568 771 826 840 1154 1229 1264 1451 2019 2337 2993"}}]}, "run_times": ["search over shapes, conformers and spins, with the learned potential OrbMol-v2, 3 runs (8 to 9 atoms): 18 to 27 s each on 4 vCPUs (AMD EPYC, Intel Xeon).", "rev-vdW-DF2 relaxations and vibrations in plane waves, in the DFT code (9 atoms): 589 s on 8 vCPUs (AMD EPYC).", "single points in four functionals in plane waves, in the DFT code, 6 runs (1 to 9 atoms): 52 to 206 s each on 8 vCPUs (AMD EPYC).", "PBE0-D3(BJ) relaxations and vibrations, in the DFT code, 5 runs (1 to 9 atoms): 3 to 244 s each on 4 vCPUs (AMD EPYC).", "single points in four functionals, with PBE0's charges and bond orders, in the DFT code, 5 runs (1 to 9 atoms): 4 to 67 s each on 4 vCPUs (AMD EPYC).", "survey of the ways to fall apart, with the learned potential OrbMol-v2 (9 atoms): 29 s on 4 vCPUs (AMD EPYC).", "CCSD(T) in a triple-zeta basis, and MP2 in a quadruple-zeta one, in the DFT code (9 atoms): 38 s on 16 vCPUs (AMD EPYC).", "CCSD(T) in a triple-zeta basis, and MP2 in a quadruple-zeta one, in the DFT code, 2 runs (8 atoms): 148 to 419 s each on 8 vCPUs (AMD EPYC).", "CCSD(T) in a triple-zeta basis, and MP2 in a quadruple-zeta one, in the DFT code, 2 runs (1 atoms): 2 to 4 s each on 4 vCPUs (AMD EPYC)."]}